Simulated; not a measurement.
{"material": "amorphous Y₀.₉Hf₀.₁O₁.₁₃N₀.₂₈ on GaN", "family": "amorphous insulators on GaN and silicon carbide", "design": {"channel": "GaN", "host": "Y", "guest": "Hf", "share": 0.1, "nitrogen": 0.2}, "what": "band alignment of amorphous Y₀.₉Hf₀.₁O₁.₁₃N₀.₂₈ on GaN(0001)", "method": "The line-up is the mean of 10 stacks in r²SCAN, and the insulator's edges are the median of 6 vibrating cells in dielectric-dependent PBE0. All were quenched with the learned potential PET-MAD. The channel's edges are HSE06's, with spin–orbit coupling. The code is our DFT code, but for the channel's lattice and spin–orbit shift and the permittivity, which are VASP's. The interfaces are abrupt, with no interlayer. A stack has a gap if r²SCAN gives it over 0.3 eV at its one k-point. The others are averaged in, and the barriers are unsound if they are the majority. The optical permittivity is from r²SCAN in VASP.", "check_against_measurements": {"summary": "Barriers for holes were compared with 18 photoemission values from three groups, mostly of simple oxides on GaN. A change of insulator within one group's values was 0.63 eV off, against 1.03 eV for predicting no change, but among the metal oxides alone it was hardly better than predicting no change. Barriers for electrons failed the same check (1.6 eV off, no better than no change), and oxynitrides, the interface's own dipole and the other properties are unchecked.", "properties": {"barrier for holes": {"bar": "missed, with an error in a change of 0.63 eV, where 0.5 was allowed and predicting no change gives 1.03", "least_change_taken_as_resolved": "0.65 eV"}}, "failed": {"barrier for electrons": "an error in a change of 1.63 eV, against a bar of 0.50 and 1.60 for predicting no change"}}, "known_limit": "Against 12 measured cases on GaN and SiC, ten of this method's conduction edges were within about 0.8 eV, as often high as low. MgO's was about 3 eV too low, and that of an oxide of Al and Ti 1.5 eV too high. So a change in the barrier for electrons between insulators was no better than predicting none.", "caveats": ["By our own rule, a cell is partly crystallised if its cations' strongest Bragg peak is over half a perfect crystal's. Glassy ones have 0.15 to 0.4 of it, and some lie between.", "The hybrid's gaps of these glasses can miss those of real films by about 2 eV either way. Silica's is 9.9 eV against a measured 8.9 (Afanas'ev and Stesmans, 2000), and MgO's barriers on GaN are 2.3 eV for holes and 0.1 for electrons, against a measured 1.2 and 2.8 (Supardan and colleagues, 2019)."], "percent_of_stacks_with_a_gap": 80.0, "channel_gap_ev": 3.154, "values": {"electron_barrier_ev": 1.189, "hole_barrier_ev": -0.392, "insulator_gap_ev": 3.951, "density_g_cm3": 5.277, "optical_permittivity": 4.239}, "standard_errors_of_sampling": {"electron_barrier_ev": 0.167, "hole_barrier_ev": 0.146, "insulator_gap_ev": 0.127, "density_g_cm3": 0.031, "optical_permittivity": 0.023}, "partly_crystallised_but_counted_with_the_rest": {"stacks": "2 of 10", "cells_of_the_glass": "2 of 6"}, "definitions": "The barrier for holes is the channel's valence edge less the insulator's, and that for electrons is the insulator's conduction edge less the channel's. By our own rule, the glass's valence edge passes over one filled level for every 20 anions, which in oxides usually puts it 0.2 to 0.7 eV under the highest, and with nitrogen can put it further. Its conduction edge passes over up to as many empty levels that are spread over fewer than ten atoms.", "run_times": ["r²SCAN and HSE06 on the channel's crystal in our DFT code (4 atoms): 11 s on 16 vCPUs (Intel Xeon).", "melt, quench and vibrations of the glass with PET-MAD, 6 runs (99 atoms): 1,020 to 1,263 s each on 4 vCPUs (Intel Xeon).", "r²SCAN relaxation of the glass in our DFT code, 6 runs (99 atoms): 107 to 675 s each on 16 vCPUs (AMD EPYC, Intel Xeon).", "levels of the glass in our DFT code, once with HSE06 and twice with dielectric-dependent PBE0, 6 runs (99 atoms): 338 to 445 s each on 16 vCPUs (AMD EPYC, Intel Xeon).", "melt and quench of the insulator on the channel with PET-MAD, 10 runs (282 atoms): 803 to 6,969 s each on 16 vCPUs (AMD EPYC, Intel Xeon).", "r²SCAN relaxation of the stack in our DFT code, 10 runs (372 atoms): 495 to 2,104 s each on 16 vCPUs (AMD EPYC, Intel Xeon)."]}